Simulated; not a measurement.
{"formula": "Sb", "space_group": "R-3m", "property": "sound speeds, the Debye temperature, and rough estimates of the thermal conductivity", "method": {"name": "Christoffel's equation for sound, starting from the crystal as relaxed in MS2", "program": "VASP 6.6.1", "run_in": "MS2", "by_quantity": ["Debye temperature, longitudinal speed of sound, transverse speed of sound: MS2, from the elastic constants"], "in_general": "The elastic constants, from strained cells in the ground state's own method, give the speeds and the Debye temperature. Cahill's model gives the conductivity of a glass, and Slack's formula a rough one for the crystal, with no scattering calculated and the anharmonicity guessed from Poisson's ratio. In our test on 51 measured crystals, with r²SCAN's elastic constants, Slack's was typically off by a factor of 2.6, either way. The ground state's own program gives the stresses. Our own scripts fit the elastic constants to them, and apply the published formulas."}, "structure": {"cell": {"a": 4.338, "c": 11.025}, "sites": [["Sb", "6c", 0, 0, 0.2363]], "relaxed_in": "MS2", "starting_structure": "a measured one from the Crystallography Open Database"}, "values": {"longitudinal_sound_speed_of_a_polycrystal_in_km/s": 3.71, "shear_sound_speed_of_a_polycrystal_in_km/s": 2.22, "Debye_mean_of_the_sound_speeds_in_km/s": 2.33, "highest_sound_speed_in_any_direction_in_km/s": 4.67, "lowest_sound_speed_in_any_direction_in_km/s": 1.6, "acoustic_impedance_of_a_polycrystal_in_MRayl": 25.0, "Debye_temperature_from_the_elastic_constants_in_K": 224, "least_lattice_thermal_conductivity_at_300_K_by_Cahill's_model_in_W/(m_K)": 0.45, "lattice_thermal_conductivity_at_300_K_by_Slack's_formula_in_W/(m_K)": 15.5}, "notes_on_the_results": {"notes": ["Sound, from the elastic constants by VASP's MS2: in a polycrystal 3.71 km/s lengthwise and 2.22 in shear, from a bulk modulus of 48.4 GPa, a shear modulus of 33.4 GPa and a density of 6.75 g/cm³. Its acoustic impedance is 25.0 MRayl.", "The three waves' speeds in km/s are 4.00, 3.26 and 1.60 along a; 3.02, 2.67 and 2.67 along c. Over all directions they range from 1.60 to 4.67.", "Debye temperature: 224 K, from a mean speed of 2.33 km/s, which is over the single crystal's directions and weights the slowest waves most.", "Cahill's model gives 0.45 W/(m K) at 300 K for the conductivity that its lattice would have as a glass, which is roughly the least that it could have.", "Slack's formula gives 16 W/(m K) at 300 K, for 2 atoms in the primitive cell and a Grüneisen parameter of 1.36, which is only guessed from Poisson's ratio, 0.22. No scattering of phonons was calculated."]}, "run_times": {"this_calculation": ["The learned potential PET-OMat, finite-difference Hessian to precondition DFT's relaxation, 4 runs (2 atoms): 6 to 7 s each on 4 vCPUs (AMD EPYC), summing to 27 s.", "VASP, MS2 relaxation in a fixed cell for the elastic constants, 4 runs (2 atoms, 19×19×19 k-mesh, 3 steps): 11 to 18 min each on 32 vCPUs, summing to 57 min.", "Together these used 30 vCPU-hours."]}}